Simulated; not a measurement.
{"formula": "K4LiReO6", "space_group": "C2/m", "property": "Bader charges", "method": {"name": "r²SCAN, with Bader's analysis of the density", "program": "our DFT code", "known_error": "In our tests on over 100 crystals, our DFT code's and VASP's mean charges of an element differed by 0.01 e in the median, and by about 0.3 e at most, in perchlorates, where our DFT code's match a calculation with all the electrons."}, "notes": ["Sites are numbered by element in the order of the structure's list, and are given only where an element's atoms differ by 0.05 e or more.", "A Bader charge is not an oxidation state: in a salt it's usually smaller, and in an alloy it also counts how the atoms share the space.", "Our own script averages the atoms' charges, and gives any maximum of the density on a bond between two like atoms of a non-metal or metalloid to those atoms.", "The values leave out spin–orbit coupling.", "The remaining notes are on the crystal's structure and ground state.", "The gap in r²SCAN is typically 20 to 30% too narrow, by our tests."], "structure": {"cell": {"a": 6.301, "b": 10.809, "c": 6.169, "beta": 120.77}, "sites": [["K", "4g", 0, 0.3231, 0], ["K", "4h", 0, 0.1672, 0.5], ["Li", "2a", 0, 0, 0], ["Re", "2d", 0, 0.5, 0.5], ["O", "4i", 0.3334, 0, 0.6762], ["O", "8j", 0.2234, 0.3779, 0.7259]], "relaxed_in": "r²SCAN", "starting_structure": "a calculated one from the Open Quantum Materials Database"}, "values": {"mean_charges_e": {"K": 0.83, "Li": 0.91, "Re": 3.1, "O": -1.22}, "charges_of_unlike_sites_e": {"O1": -1.17, "O2": -1.25}, "mean_basin_volumes_Å3": {"K": 17.8, "Li": 4.1, "Re": 8.8, "O": 16.1}}, "ground_state": {"method": "r²SCAN", "program": "our DFT code", "energy_above_hull_meV_per_atom": 54, "magnetic_order": "none"}, "run_times": {"this_property": ["Our DFT code, r²SCAN single point with Bader charges (12 atoms, 6×6×6 k-mesh): 29 s on 4 vCPUs (Intel Xeon)."]}}